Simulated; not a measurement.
{"formula": "Tl2Cu2SnS4", "space_group": "Ibam", "property": "the gap in a hybrid made for molecules, with unscreened exchange at long range", "method": {"name": "a long-range corrected hybrid, starting from the crystal as relaxed in r²SCAN", "program": "dft", "settings": {"hybrid": "LC-wPBE"}, "run_in": "LC-ωPBE", "as_run": ["The DFT code calculated the crystal as relaxed in r²SCAN, with no atom moved, in LC-ωPBE, which has no exact exchange at short range and 100% at long range, on PBE."], "in_general": "CAM-B3LYP (Yanai et al., 2004) and LC-ωPBE (Vydrov and Scuseria, 2006) lack a crystal's screening. Spin–orbit coupling and zero-point motion are left out. Allowing for those, in our tests CAM-B3LYP's gaps were 1 to 3 eV too wide in semiconductors and main-group oxides, and LC-ωPBE's 4 to 5, reaching 5 and 7 with partly filled d shells. CAM-B3LYP was within about 1 eV in alkali halides and alkaline-earth fluorides. The DFT code gives the levels and the moments. Our own scripts find the band edges, taking levels between the k-mesh's points from a like hybrid of shorter range.", "caveats": ["Spin–orbit coupling, which is left out, may narrow this gap. In our tests on 202 insulators with thallium, pooled over methods from PBE and r²SCAN to hybrids and G₀W₀, it took 0.15 eV off the gap in the median, and up to 1.0."]}, "notes": ["The DFT code calculated the crystal as relaxed in r²SCAN, with no atom moved, in LC-ωPBE, which has no exact exchange at short range and 100% at long range, on PBE."], "structure": {"cell": {"a": 5.29, "b": 11.503, "c": 13.614}, "sites": [["Tl", "8j", 0.2364, 0.3789, 0], ["Cu", "8g", 0, 0.2748, 0.25], ["Sn", "4a", 0, 0, 0.25], ["S", "16k", 0.2328, 0.1308, 0.1448]], "relaxed_in": "r²SCAN", "starting_structure": "a measured one from the Crystallography Open Database"}, "values": {"band_gap_by_LC-ωPBE_in_eV": 5.35}, "notes_on_the_results": {"notes": ["Band gap (LC-ωPBE): 5.35 eV, indirect, from a point near k = (0.35, 0, 0) to Γ. The least direct gap is 5.93 eV, at a point near k = (0.28, 0, 0). Spin–orbit coupling, which is left out, may narrow this gap. In our tests on 202 insulators with thallium, pooled over methods from PBE and r²SCAN to hybrids and G₀W₀, it took 0.15 eV off the gap in the median, and up to 1.0. r²SCAN's own gap is 0.43 eV, and its least direct gap is 0.82 eV. Here k is in the reciprocal axes of the conventional cell."]}, "run_times": {"this_calculation": ["LC-ωPBE single point (18 atoms, 45 k-points): 1.9 min on 16 vCPUs (AMD EPYC).", "The DFT code, double-range-separated hybrid single point with band energies (18 atoms, 45 k-points, bands at 10 k-points): 4.3 min on 16 vCPUs (AMD EPYC).", "Together these used 99 vCPU-minutes."]}}